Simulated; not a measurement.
{"formula": "MoSeBr", "space_group": "F-43m", "property": "effective masses", "method": {"name": "r²SCAN without spin–orbit coupling or phonons, as the bare bands' conductivity masses, averaged over each edge's carriers at 300 K", "program": "The DFT code and BoltzTraP2 26.3.1", "known_error": "We have no test on bands as narrow as its holes', whose masses depend strongly on the functional, and whose real carriers often hop as small polarons, while in our tests the electrons' masses of 12 semiconductors were 8% off HSE06's."}, "notes": ["The distance to the next band is the least at one k-point, among the states within 0.1 eV of the edge.", "Spin–orbit coupling splits a degenerate valence top, and in our tests on nine cubic crystals made the holes' density-of-states mass 1.8 times lighter."], "structure": {"cell": {"a": 10.239}, "sites": [["Mo", "16e", 0.0979, 0.0979, 0.0979], ["Se", "16e", 0.8642, 0.8642, 0.8642], ["Br", "16e", 0.3695, 0.3695, 0.3695]], "relaxed_in": "r²SCAN", "starting_structure": "a calculated one from the Alexandria database"}, "values": {"electron_mass_mₑ": 0.87, "electron_density_of_states_mass_mₑ": 1.8, "effective_density_of_conduction_states_at_300_K_per_cm3": 5.9e+19, "conduction_bottom_at": "X", "distance_to_the_next_conduction_band_eV": 0.68, "hole_mass_mₑ": 11, "hole_density_of_states_mass_mₑ": 26, "effective_density_of_valence_states_at_300_K_per_cm3": 3.4e+21, "valence_top_at": "X", "distance_to_the_next_valence_band_eV": 0.0}, "ground_state": {"method": "r²SCAN", "program": "dft", "energy_above_hull_meV_per_atom": 30, "magnetic_order": "none"}, "notes_on_the_results": {"notes": ["Two bands meet at the valence top, to within 5 meV.", "The remaining notes are on the crystal's structure and ground state.", "At its size, the gap in r²SCAN is typically 20 to 40% too narrow, by our tests, and can be under half the real one."]}, "run_times": {"this_property": ["r²SCAN single point with band energies (12 atoms, 4×4×4 k-mesh, bands at 16 k-points): 10 s on 4 vCPUs (Intel Xeon).", "r²SCAN single point with band energies, 4 runs (12 atoms, 4×4×4 k-mesh): from 7 s (bands at 84 k-points) to 60 s (bands at 320 k-points) on 16 vCPUs, summing to 97 s.", "BoltzTraP2, band interpolation and Boltzmann transport (12 atoms, 4 bands, 163 irreducible k-points): 4 s on 4 vCPUs (AMD EPYC).", "Together these used 27 vCPU-minutes."]}}